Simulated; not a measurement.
{"formula": "K2Al2O3F2", "space_group": "C2/m", "property": "Seebeck coefficient against doping and temperature", "of": {"carriers": "holes"}, "method": {"name": "Boltzmann equation at a constant relaxation time, on HSE06's bands with spin–orbit coupling, as our own script fitted them to its levels and r²SCAN's", "program": "The DFT code and BoltzTraP2 26.3.1", "known_error": "In our only tests with gaps over 1 eV in r²SCAN, on three oxides and TiCoSb, whose gaps reach 2.2 eV, it fell short of all 14 measured coefficients, typically by a third."}, "notes": ["BoltzTraP2 interpolated the bands from 198 k-points that symmetry leaves distinct, and misses further points near the edges by about 1 meV.", "Each mass is that of one parabolic band with as many holes and the same conductivity or Seebeck coefficient.", "While one sign of carrier conducts, the coefficient depends on how the relaxation time changes with energy, and not on its length. The second set of values has scattering in proportion to the density of states, which in doped crystals missed measurements by more, nearly always falling short, and sometimes had the wrong sign.", "The highest power factor is sought among the dopings of 10¹⁷ to 10²¹ per cm³ that give the coefficient the carriers' own sign, and leave the Fermi level within 0.5 eV of the gap.", "Doping only moves the Fermi level in the static crystal's bands, which is crude at 10²¹ per cm³. Phonon drag and polarons are left out, and whether the crystal can be so doped or so heated isn't calculated.", "The remaining notes are on the crystal's structure and ground state.", "The gap in r²SCAN is typically 20 to 30% too narrow, by our tests."], "caution": "Some of these results are doubtful; see the notes after them.", "values": {"net_doping_per_cm3": [1e+18, 1e+19, 1e+20, 1e+21], "seebeck_coefficient_microvolt_per_K": {"300 K": [672, 474, 276, 88], "600 K": [731, 532, 334, 138], "900 K": [764, 566, 368, 170]}, "seebeck_coefficient_with_scattering_by_density_of_states_microvolt_per_K": {"300 K": [647, 449, 254, 69], "600 K": [705, 507, 308, 109], "900 K": [739, 540, 342, 144]}, "seebeck_coefficient_by_axis_microvolt_per_K": {"best conducting": {"300 K": [672, 474, 276, 87], "600 K": [730, 531, 333, 136], "900 K": [762, 564, 365, 167]}, "second": {"300 K": [674, 476, 278, 91], "600 K": [735, 536, 338, 143], "900 K": [771, 573, 374, 178]}, "third": {"300 K": [604, 406, 210, 93], "600 K": [747, 549, 356, 204], "900 K": [817, 619, 422, 236]}}, "conductivity_over_relaxation_time_1e18_per_ohm_m_s": {"300 K": [0.011, 0.11, 1.1, 9.4], "600 K": [0.0087, 0.087, 0.86, 7.5], "900 K": [0.0067, 0.067, 0.66, 5.9]}, "conductivity_over_relaxation_time_by_axis_1e18_per_ohm_m_s": {"best conducting": {"300 K": [0.025, 0.25, 2.5, 22], "600 K": [0.02, 0.2, 2.0, 18], "900 K": [0.016, 0.16, 1.6, 14]}, "second": {"300 K": [0.0065, 0.065, 0.65, 5.9], "600 K": [0.0054, 0.054, 0.54, 4.8], "900 K": [0.0043, 0.043, 0.43, 3.8]}, "third": {"300 K": [0.0002, 0.002, 0.018, 0.084], "600 K": [0.00013, 0.0013, 0.012, 0.11], "900 K": [0.00012, 0.0012, 0.012, 0.11]}}, "fermi_level_below_the_valence_band_top_eV": {"300 K": [-0.14, -0.08, -0.02, 0.07], "600 K": [-0.34, -0.22, -0.1, 0.05], "900 K": [-0.55, -0.37, -0.19, 0.0]}, "conductivity_mass_in_electron_masses": {"300 K": [2.6, 2.6, 2.7, 3.0], "600 K": [3.3, 3.3, 3.3, 3.8], "900 K": [4.2, 4.2, 4.3, 4.8]}, "seebeck_mass_in_electron_masses": {"300 K": [4.0, 4.0, 3.9, 3.1], "600 K": [3.1, 3.1, 3.1, 2.7], "900 K": [2.7, 2.7, 2.7, 2.5]}, "highest_power_factor_over_relaxation_time_1e10_W_per_m_K2_s": {"300 K": 10, "600 K": 16, "900 K": 17}, "doping_at_that_power_factor_per_cm3": {"300 K": 3e+20, "600 K": 6e+20, "900 K": 8e+20}, "seebeck_coefficient_at_that_power_factor_microvolt_per_K": {"300 K": 173, "600 K": 186, "900 K": 193}, "gap_of_these_bands_eV": 5.83}, "structure": {"cell": {"a": 11.251, "b": 8.147, "c": 6.087, "beta": 91.72}, "sites": [["K", "4i", 0.1002, 0, 0.7421], ["K", "4i", 0.3387, 0, 0.3311], ["Al", "8j", 0.1257, 0.2982, 0.1468], ["O", "4e", 0.25, 0.25, 0], ["O", "4g", 0, 0.2363, 0], ["O", "4i", 0.3762, 0, 0.7646], ["F", "8j", 0.1318, 0.1834, 0.388]], "relaxed_in": "r²SCAN", "starting_structure": "a calculated one from the Materials Project"}, "ground_state": {"method": "r²SCAN", "program": "dft", "energy_above_hull_meV_per_atom": 23, "magnetic_order": "none"}, "notes_on_the_results": {"notes": ["The bands are r²SCAN's, corrected by a fit to HSE06's own levels at 38 k-points. Near the edges the fit misses a point that is left out of it by about 1 meV, on average.", "The bands have a gap of 5.83 eV, against a gap of 4.80 eV in r²SCAN with spin–orbit coupling.", "Within 0.3 eV of their top, the valence bands have maxima at Γ (one valley).", "The values without an axis are for grains of all orientations side by side. In so low a symmetry the axes are the conductivity's principal ones, which are found anew at each doping and temperature. It can conduct under 5% as well along the third as it does at best, so the coefficient there is of little use."]}, "run_times": {"this_property": ["r²SCAN+SOC single point with band energies, 5 runs (18 atoms, 32 k-points): from 12 s (bands at 8 k-points) to 32 s (bands at 82 k-points) on 16 vCPUs (AMD EPYC), summing to 1.8 min.", "Gaussian-process model of a hybrid's correction to the bands, 3 runs: 1 to 2 s each on 4 vCPUs (AMD EPYC), summing to 5 s.", "HSE06+SOC single point with band energies, 2 runs (18 atoms, 18 k-points, light settings): 73 s (bands at 12 k-points) and 92 s (bands at 18 k-points) on 16 vCPUs (AMD EPYC).", "BoltzTraP2, band interpolation and Boltzmann transport (18 atoms, 8 bands, 198 irreducible k-points): 6 s on 4 vCPUs (AMD EPYC).", "BoltzTraP2, band interpolation and search for valleys (18 atoms, 8 bands, 198 irreducible k-points): 3 s on 4 vCPUs (AMD EPYC).", "Together these used 73 vCPU-minutes."]}}